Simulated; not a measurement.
{"step": "Si3H8* → SiH3SiH2* + SiH3*", "covered_by": "iPr-amd*, 2 in the cell, or 1.3 a nm²", "abbreviations": {"iPr-amd": "N,N'-diisopropylacetamidinate, C8H17N2"}, "face": "NiSi(111)", "about": "Part of a network of reactions for the thermal atomic layer deposition of NiSi on itself. The slab was cut from the crystal at rev-vdW-DF2's lattice (a = 5.156, b = 3.364, c = 5.600 Å), and is 8.2 Å thick, with its lowest 57% of atoms held and Ni and Si outermost. In rev-vdW-DF2 it had the lowest surface energy, by only 1 to 3%, of 39 endings of 9 low-index faces that aren't polar, each in its smallest cell, at chemical potentials midway between those of the film's equilibria with its two neighbouring solids. In rev-vdW-DF2's tests of this slab with Cl, CO and an adatom, a finer k-mesh than the energies' moved an energy of adsorption by up to 0.01 eV (0.8%), a wider cell (where the site was the same) by 0.009 eV (0.7%), and more held layers by 0.03 eV (2.3%), where the percentages are of those energies' mean size.", "method": "Plane-wave PAW DFT in our DFT code. rev-vdW-DF2 made the structures and vibrations, from starts that learned potentials proposed, and r²SCAN+rVV10, optB88-vdW and RPBE are single points on those structures. optB88-vdW is close kin to rev-vdW-DF2, so their agreement shows little. RPBE has no dispersion, so it binds large fragments too weakly, to the slab and to each other. A star marks what is adsorbed. Energies are electronic, with no zero-point energy unless they say so. PET-MAD ran with D3 dispersion. The slab is Ni56Si64, with its lowest 68 atoms held, in a cell of 1.54 nm² by 27.5 Å, with a dipole correction. Its k-mesh is 2×2 shifted for structures and 3×3 shifted for energies, which are extrapolated from a Gaussian smearing of 0.2 eV. Each energy had a search for lower electronic states. rev-vdW-DF2's also tested for a magnet, and the other methods have spin only where it found one. In a bond or a structure the slab's atoms are marked (s) and the layer's (l), and z is from the slab's highest atom under the layer alone. Atoms count as bonded within 1.22 times the sum of their covalent radii plus 0.1 Å, and hollows of different stacking aren't told apart. Wavenumbers are with the slab held still, so by the reduced mass the stretch of a bond to one of its atoms is too low, by up to about half where that atom is much the lighter. The layer is held still too, so the stretch of a heavy atom's bond to one of its light atoms can be several times too low. The layer's copies are spectators, and whatever the equation names is added to them. Every structure has that same count, which stay whole on the slab but are arranged anew, and its energy is taken against the layer alone, as its own search arranged it, which needn't be the lowest way. What is added can squeeze the spectators into the rest of a small cell, which can cost more than on a wide face at this coverage. Only a metal atom that is added, bare or in a complex, may bond to spectators, and not if one of its ligands is their like. Any other bond to one counts as another species, and so as another step. Whether such a layer would form, or last at a process's temperature, isn't tested here. Each reactant and product is at its lowest found, in a cell of its own with the whole layer. But Si3H8* was sought by landing the free molecule, so a lower form may lie behind a barrier. A path may pass through such a form, and the values still count from the given one.", "the_layer_alone_in_rev-vdW-DF2": {"copies_by_their_bonds": {"N to 1 Ni; N to 1 Si": 2}}, "search": "The learned potential PET-MAD began 18 scans and 40 guesses with the bonds half made, tried tops in 112 further arrangements of the spectators, and refined the lowest. DFT tried 3 of its lowest paths, and a lower one may exist. Moves between sites, of the spectators too, are taken to be faster than the step.", "known_errors": ["Against 15 barriers of small molecules on Ru, Rh, Ir and NiAl, derived from measurements (three are those of functionals that match molecular beams, one of them RPBE), the mean absolute error was 0.41 eV (46% of the mean size) in rev-vdW-DF2, 0.50 (55%) in r²SCAN+rVV10, 0.35 (39%) in optB88-vdW and 0.16 (18%) in RPBE. On average rev-vdW-DF2 put the 7 from the gas 0.56 eV (77%) too low, the 5 splittings on the surface 0.29 eV (31%) too low and the 3 recombinations 0.28 eV (22%) too high. In rev-vdW-DF2, 29 differences between them of over 0.2 eV (0.87 on average) were 58% off, and 86% had the right sign. So rev-vdW-DF2 missed our pass mark (0.2 eV and 25%, with differences under 50% off and 85% right in sign). RPBE met it. Trends between faces are barely tested. No measured case had a halogen, a precursor or a large ligand, or was on Mo or a silicide.", "That check is of clean faces. Among spectators only two values were checked, water's binding among O on Ru and CO's barrier to burning among O on Rh (with 0.44 of a layer, against the measured 0.5), and the mean absolute error was 0.18 eV (20% of the mean size) in rev-vdW-DF2, 0.33 (37%) in r²SCAN+rVV10, 0.18 (21%) in optB88-vdW and 0.27 (30%) in RPBE. These are too few for a pass.", "A lower arrangement may exist. A fragment that is no step's reactant has seldom had such a start.", "Of 161 random states and tops on covered faces, a search twice as long from another seed found one lower by over 0.1 eV for 29 (18%), by 1.12 eV at most, and only a higher one for 25. It found one for 1 of the 2 that had none.", "In 14 random cases with no spin in the narrower cells, VASP's r²SCAN+rVV10 gave the saddles' heights over their two ends within 0.008 eV of this program's on average (1.0% of their mean size), and 0.04 eV at worst."], "outcome": "The top is a saddle that was converged on DFT's forces, with a negative curvature along its mode. DFT relaxations from its two sides gave the structures before and after it. Those could stop at 0.05 eV/Å, so either may be a shelf and no true minimum.", "top_above_the_reactants_eV": {"covered": {"rev-vdW-DF2": 0.51, "r²SCAN+rVV10": 0.19, "optB88-vdW": 0.77, "RPBE": 1.89, "range": "1.70 eV, 202% of their mean size (0.58 eV without RPBE)"}, "clean": {"rev-vdW-DF2": 0.53, "r²SCAN+rVV10": 0.39, "optB88-vdW": 0.81, "RPBE": 0.87}}, "top_above_the_free_molecule_eV": {"covered": {"rev-vdW-DF2": -0.01, "r²SCAN+rVV10": -0.32, "optB88-vdW": 0.08, "RPBE": 2.17, "range": "2.49 eV, 386% of their mean size (0.40 eV without RPBE)", "signs": "differ"}, "clean": {"rev-vdW-DF2": -0.07, "r²SCAN+rVV10": -0.25, "optB88-vdW": 0.14, "RPBE": 1.15}}, "top_above_the_products_eV": {"covered": {"rev-vdW-DF2": 1.96, "r²SCAN+rVV10": 1.99, "optB88-vdW": 2.21, "RPBE": 2.34, "range": "0.38 eV, 18% of their mean size (0.25 eV without RPBE)"}, "clean": {"rev-vdW-DF2": 1.95, "r²SCAN+rVV10": 1.98, "optB88-vdW": 2.23, "RPBE": 2.26}}, "reaction_energy_eV": {"covered": {"rev-vdW-DF2": -1.45, "r²SCAN+rVV10": -1.81, "optB88-vdW": -1.44, "RPBE": -0.45, "range": "1.36 eV, 106% of their mean size (0.37 eV without RPBE)", "signs": "agree"}, "clean": {"rev-vdW-DF2": -1.43, "r²SCAN+rVV10": -1.6, "optB88-vdW": -1.42, "RPBE": -1.39}}, "rise_of_the_top_from_the_clean_face_eV": {"rev-vdW-DF2": 0.07, "r²SCAN+rVV10": -0.07, "optB88-vdW": -0.06, "RPBE": 1.02, "range": "1.09 eV, 357% of their mean size (0.14 eV without RPBE)", "signs": "differ"}, "entrance": "PET-MAD pressed the molecule through the layer onto the slab and lifted it off in several ways, and DFT relaxed only the highest point of the lowest one or two, with the height of its centre held and springs that keep its bonds from stretching far, which can raise it. A point whose layer then moved by over 0.8 Å is passed over, so the easiest way in may be lower. It lay 4.4 Å from the slab, and at -0.22 eV against the free molecule in rev-vdW-DF2. So no clear barrier over the gas was seen, but the potential may hide one further in. The layer moved by up to 0.3 Å in that relaxation, so a point further in may lie higher.", "rates": {"about": "By transition-state theory, at kT/h over the highest in free energy of the top and the two sides, with no tunnelling, diffusion or count of equivalent paths. Where two fragments meet, a constant is per site, and is to be multiplied by both coverages. The adsorbate's atoms vibrate harmonically on a rigid slab, with imaginary modes and those under 50 cm⁻¹ raised to that, which understates the entropy of what is loosely bound. They leave out the layer's own vibrations and the entropy of its arrangements.", "°C": [200, 300, 400], "forward": {"rev-vdW-DF2_zero_point_change_to_the_top_eV": -0.09, "rev-vdW-DF2_prefactor_over_the_top_at_300_°C_per_s": "8.6e+10", "log10_rate_constant_per_s": {"rev-vdW-DF2": [6.5, 7.2, 7.8], "r²SCAN+rVV10": [9.9, 10.1, 10.2], "optB88-vdW": [3.8, 5.0, 5.9], "RPBE": [-8.2, -4.9, -2.6], "range": [18.1, 15.0, 12.8], "range_without_RPBE": [6.1, 5.1, 4.3]}}, "backward": {"rev-vdW-DF2_zero_point_change_to_the_top_eV": -0.09, "rev-vdW-DF2_prefactor_over_the_top_at_300_°C_per_s": "1.0e+12", "log10_rate_constant_per_s": {"rev-vdW-DF2": [-8.0, -4.5, -2.0], "r²SCAN+rVV10": [-8.3, -4.7, -2.3], "optB88-vdW": [-10.6, -6.6, -3.9], "RPBE": [-12.0, -7.8, -4.9], "range": [4.0, 3.3, 2.9], "range_without_RPBE": [2.6, 2.1, 1.9]}}, "from_the_gas": {"about": "Of an ideal gas that is trapped at every collision, and then either leaves or takes this step, on 15 sites a nm². It assumes a free way to where the path begins, which may be a ready hole in the layer, so the real chance may be orders of magnitude lower.", "collisions_per_site_and_s_at_10_Pa": [8400.0, 7600.0, 7000.0], "log10_chance_per_collision_if_the_way_in_is_free": {"rev-vdW-DF2": [-5.1, -5.1, -5.1], "r²SCAN+rVV10": [-1.8, -2.4, -2.8], "optB88-vdW": [-6.0, -5.9, -5.7], "RPBE": [-28.3, -24.3, -21.4], "range": [26.5, 21.9, 18.6], "range_without_RPBE": [4.2, 3.5, 2.9]}}}, "in_rev-vdW-DF2": {"apart": {"Si3H8*": "it lies clear of the slab", "SiH3SiH2*": "Si to 1 Si", "SiH3*": "Si to 1 Si"}, "along_the_path": {"before": {"eV_against_the_top_on_the_structures_mesh": -0.44, "parting_Si5–Si8_Å": 2.36, "bonded": "Si to 2 Ni and 1 Si; H to 1 Ni (×2)"}, "top": {"eV_against_the_top_on_the_structures_mesh": 0.0, "parting_Si5–Si8_Å": 2.55, "bonded": "Si to 1 Si; Si to 2 Ni and 2 Si; H to 1 Ni (×2)"}, "after": {"eV_against_the_top_on_the_structures_mesh": -0.2, "parting_Si5–Si8_Å": 3.29, "bonded": "Si to 1 Si; Si to 2 Ni and 1 Si; H to 1 Si; H to 1 Ni (×2)"}}, "at_the_top": {"bonds_to_the_slab_Å": {"Si5–Si(s)": [2.6], "Si8–Ni(s)": [2.32, 2.4], "Si8–Si(s)": [2.74, 2.85], "H10–Ni(s)": [1.61], "H11–Ni(s)": [1.62]}, "own_bonds_Å": {"Si1–H2": 1.5, "Si1–H3": 1.5, "Si1–H4": 1.5, "Si1–Si5": 2.35, "Si5–H6": 1.52, "Si5–H7": 1.52, "Si5–Si8": 2.55, "Si8–H9": 1.51, "Si8–H10": 1.68, "Si8–H11": 1.66}, "bader_charge_e": -0.21, "bader_charges_e": {"Si1": 1.82, "Si5": 1.28, "Si8": 1.46}, "work_function_eV": {"the_layer_alone": 3.34, "with_it": 3.55}, "wavenumbers_cm-1": "123i 47 65 93 127 150 188 215 254 305 404 415 435 470 491 519 609 661 704 842 902 911 923 1068 1136 1378 1472 1936 2005 2013 2102 2112 2124", "to_the_nearest_spectators_Å": ["H9–H(l) 2.07", "Si1–H(l) 3.19"], "structure_Å": "Si1 0.00 0.00 3.55; H2 -1.18 -0.05 2.62; H3 -0.37 0.92 4.68; H4 0.18 -1.37 4.13; Si5 1.92 0.70 2.40; H6 1.64 2.18 2.15; H7 3.05 0.84 3.41; Si8 2.86 -1.55 1.66; H9 3.39 -2.68 2.53; H10 4.33 -0.80 1.38; H11 1.39 -2.18 1.23; Si(s) 2.04 0.31 -0.17; Ni(s) 1.72 -2.16 -0.36; Si(s) 3.70 -3.34 -0.39; Ni(s) 4.14 -1.02 -0.20; H(l) 4.18 -4.54 2.97; H(l) -0.96 3.00 3.05"}}, "notes": ["Some of the clean face's values are from a cell of another width.", "In RPBE the reactant lies above the free molecule at this structure, so barriers and rates from that state mean little there."], "doubts": ["Some of these results are doubtful; see the notes after them."], "notes_on_the_results": {"doubts": ["In rev-vdW-DF2 2 of 4 starts of Si3H8* didn't stay as they were. The lowest of those became SiH3SiH2SiH2* + H*, 0.83 eV below the given state, which may be short-lived.", "On PET-MAD 9 of 56 starts of Si3H8* broke up, so it may split where it reaches the slab, as most of those starts put it in a ready hole in the layer. Its state is only the lowest that stayed whole.", "In rev-vdW-DF2 3 of 5 starts of Si3H8* on the clean face didn't stay as they were. The lowest of those became SiH3SiH2SiH2* + H*, 0.87 eV below the given state, which may be short-lived."]}, "run_times": ["a search for a fragment's layers with the learned potential PET-MAD (228 atoms): 4,192 s on 16 vCPUs (AMD EPYC).", "anneals by molecular dynamics, and relaxations with a learned potential, and not DFT (174 atoms): 88 s on one shared H100.", "relaxations with a learned potential, and not DFT (174 atoms): 2 s on one shared H100.", "rev-vdW-DF2 relaxation of a slab in our DFT code, 5 runs (174 atoms): 318 to 1,080 s each on 16 vCPUs (AMD EPYC, Intel Xeon).", "rev-vdW-DF2 single point on a slab in our DFT code, with a search for lower electronic states, 3 runs (174 to 185 atoms): 90 to 2,112 s each on 16 vCPUs (AMD EPYC, Intel Xeon).", "a search for a fragment's poses with the learned potential PET-MAD (131 atoms): 1,126 s on 16 vCPUs (AMD EPYC).", "a search for a step's saddles with the learned potential PET-MAD, 2 runs (131 to 185 atoms): 5,063 to 7,601 s each on 16 vCPUs (AMD EPYC).", "a search for a fragment's poses among spectators with the learned potential PET-MAD (185 atoms): 2,876 s on 16 vCPUs (Intel Xeon).", "rev-vdW-DF2 search for a saddle and its ends in our DFT code, with the learned potential PET-MAD choosing the steps (185 atoms): 1,605 s on 16 vCPUs (AMD EPYC).", "r²SCAN+rVV10 single point on a slab in our DFT code, with a search for lower electronic states, 2 runs (174 to 185 atoms): 287 to 541 s each on 16 vCPUs (AMD EPYC).", "optB88-vdW single point on a slab in our DFT code, with a search for lower electronic states, 2 runs (174 to 185 atoms): 89 to 154 s each on 16 vCPUs (AMD EPYC).", "RPBE single point on a slab in our DFT code, with a search for lower electronic states, 2 runs (174 to 185 atoms): 65 to 115 s each on 16 vCPUs (AMD EPYC).", "rev-vdW-DF2 force constants of an adsorbate by finite differences in our DFT code, 2 runs (185 atoms): 645 to 1,298 s each on 16 vCPUs (AMD EPYC, Intel Xeon)."]}